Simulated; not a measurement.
{"formula": "Ni2Rh3Ir", "space_group": "P4/mmm", "property": "plasma frequency and Fermi velocity", "method": {"name": "r²SCAN", "program": "The DFT code and BoltzTraP2 26.3.1", "known_error": "In our tests on 28 metals, its plasma frequencies missed the measured ones by 13% in the median and were mostly too high, most of all in the magnets Fe and FeSn, at 1.7 and 2.6 times the measured."}, "notes": ["BoltzTraP2 interpolated the bands from 2200 irreducible k-points. The sums over the Fermi surface are at 300 K, without spin–orbit coupling. The plasma frequency is Drude's, unscreened. All electrons are taken to have one mean free path λ, which isn't calculated. Correlations that make electrons heavier are left out.", "These are the figures of the magnetic order that is given, and can change much with that order.", "The remaining notes are on the crystal's structure and ground state.", "The magnetic orders were compared without spin–orbit coupling, which is strong on Rh, and can change which is lowest.", "r²SCAN can give a metal moments that are too large, or that the real one lacks, and can choose the wrong order."], "caution": "The crystal's structure or ground state is in some doubt; see the notes after the results.", "structure": {"cell": {"a": 2.669, "c": 10.897}, "sites": [["Ni", "2g", 0, 0, 0.1609], ["Rh", "1c", 0.5, 0.5, 0], ["Rh", "2h", 0.5, 0.5, 0.3262], ["Ir", "1b", 0, 0, 0.5]], "relaxed_in": "r²SCAN", "starting_structure": "a calculated one from the Alexandria database"}, "values": {"plasma_frequency_eV": 5.94, "rms_fermi_velocity_1e5_m_per_s": 4.17, "resistivity_times_mean_free_path_1e-16_ohm_m2": 6.26, "lowest_plasma_frequency_eV": 4.0, "highest_plasma_frequency_eV": 6.7, "resistivity_times_mean_free_path_along_best_axis_1e-16_ohm_m2": 4.88, "resistivity_times_mean_free_path_along_worst_axis_1e-16_ohm_m2": 14.5}, "ground_state": {"method": "r²SCAN", "program": "dft", "energy_above_hull_meV_per_atom": 41, "magnetic_order": "antiferromagnetic", "kind_of_order_is_decided_in_this_method": false}, "notes_on_the_results": {"notes": ["The plasma frequency is 6.70 eV in the ab plane and 4.00 along c, with a root mean square of 5.94. On their own k-mesh, these sums have 1.01 states per eV and atom at the Fermi level.", "The resistivity times λ is 4.88 × 10⁻¹⁶ Ω m² in the ab plane and 14.5 along c, with a harmonic mean of 6.26.", "The remaining notes are on the crystal's structure and ground state.", "The magnetic order is undecided, since the lowest states are too close to rank with confidence."]}, "run_times": {"this_property": ["r²SCAN single point with band energies, 17 runs (12 atoms, 648 k-points, spin-polarised): from 18 s (bands at 77 k-points) to 54 s (bands at 314 k-points) on 16 vCPUs (AMD EPYC), summing to 12 min.", "BoltzTraP2, band interpolation and Boltzmann transport, 5 runs (12 atoms, 48 bands): from 12 s (155 irreducible k-points) to 62 s (2,200 irreducible k-points) on 4 vCPUs (AMD EPYC), summing to 2.2 min.", "Together these used 3.4 vCPU-hours."]}}